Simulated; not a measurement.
{"formula": "Fe5Pt", "space_group": "Cmmm", "property": "magnetic moments under pressure", "method": {"name": "r²SCAN, from cells of slightly less and more volume with the shape and atoms relaxed, at 0 K", "program": "dft", "known_error": "In our tests of r²SCAN on three strongly magnetic metals, the net moment's fall with pressure was within 12% of the measured one in two of them, but three times too small in YFe₂, and in 29 crystals whose d ln m/d ln V was 1 or more, another meta-GGA found no magnetic order in half, and typically differed by a factor of two in the rest."}, "notes": ["The values leave out spin–orbit coupling.", "The remaining notes are on the crystal's structure and ground state.", "r²SCAN can give a metal moments that are too large, or that the real one lacks, and can choose the wrong order."], "structure": {"cell": {"a": 4.123, "b": 8.865, "c": 4.116}, "sites": [["Fe", "2a", 0, 0, 0], ["Fe", "4i", 0, 0.3279, 0], ["Fe", "4j", 0, 0.17, 0.5], ["Pt", "2c", 0.5, 0, 0.5]], "relaxed_in": "r²SCAN", "starting_structure": "a calculated one from the Alexandria database"}, "values": {"log_moment_slope_with_log_volume": 0.39, "hydrostatic_bulk_modulus_GPa": 197}, "ground_state": {"method": "r²SCAN", "program": "dft", "energy_above_hull_meV_per_atom": 0, "magnetic_order": "ferromagnetic"}, "notes_on_the_results": {"notes": ["With 2% less and more volume (steps of 0.02 in ln V), and the shape and atoms relaxed, in the same magnetic order, the pressure changes by +4.16 and −3.73 GPa, which is a bulk modulus of 197 GPa. Each 1% of volume changes a by 0.34%, b by 0.33% and c by 0.33%.", "The integral of the spin density's size, which is 2.69 μB per atom, changes by −0.75% when squeezed and by +0.80% when stretched, so d ln m/d ln V is 0.39. The net moment changes by −0.069 and +0.081 μB per formula unit."]}, "run_times": {"this_property": ["r²SCAN relaxation in a fixed cell, 8 runs (6 atoms, 1,152 k-points, spin-polarised): from 13 s (1 step) to 80 s (3 steps) on 16 vCPUs (AMD EPYC), summing to 3.4 min."]}}